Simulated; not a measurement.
{"formula": "Rb3ZnNi2F9", "space_group": "P-3m1", "property": "refractive index and optical absorption", "method": {"name": "r²SCAN+U by independent particles, moved to HSE06's gap, without excitons, local fields, phonons or spin–orbit coupling", "program": "dft", "known_error": "We have no test on magnets, and in our tests on 54 other crystals with direct gaps over 1.2 eV, it missed the refractive index measured below the gap by 3% on average."}, "notes": ["In a magnet one shift for all transitions is crude, and those within an ion's own shell, which colour many such crystals, are missing.", "The onsets share the error of HSE06's gap. In our tests on 44 magnetic insulators of 3d metals, HSE06 missed the measured gap, mostly an edge of absorption, by 0.7 eV on average, and was usually too wide.", "The remaining notes are on the crystal's structure and ground state.", "In our tests on five chlorides and bromides, the gap in r²SCAN with a U was up to 1.5 eV too narrow. We have tested no fluoride, whose gap may be several eV too narrow.", "r²SCAN+U can choose the wrong magnetic order, or give one to a crystal that really has none."], "caution": "The crystal's structure or ground state is in some doubt; see the notes after the results.", "structure": {"cell": {"a": 5.779, "c": 7.078}, "sites": [["Rb", "1a", 0, 0, 0], ["Rb", "2d", "1/3", "2/3", 0.3325], ["Zn", "1b", 0, 0, 0.5], ["Ni", "2d", "1/3", "2/3", 0.8337], ["F", "3e", 0.5, 0, 0], ["F", "6i", 0.1674, 0.8326, 0.6675]], "relaxed_in": "r²SCAN+U (U = 2.4 eV on Ni)", "starting_structure": "a calculated one from the Alexandria database"}, "values": {"refractive_index_at_long_wavelengths": 1.54, "electronic_permittivity": 2.39, "refractive_index_at_589_nm": 1.55, "refractive_index_at_589_nm_by_polarisation": {"across c": 1.55, "along c": 1.56}, "birefringence_at_long_wavelengths": 0.001, "birefringence_at_589_nm": 0.001, "abbe_number": 75, "onset_of_direct_absorption_at_1_per_μm_eV": 6.35, "onset_above_band_gap_eV": 0.08, "onset_of_direct_absorption_at_10_per_μm_eV": 6.57, "direct_absorption_at_589_nm_per_μm": 0, "efficiency_of_an_ideal_solar_cell_0.5_μm_thick_by_direct_absorption_percent": 0.0}, "ground_state": {"method": "r²SCAN+U", "program": "dft", "energy_above_hull_meV_per_atom": 2, "magnetic_order": "antiferromagnetic"}, "notes_on_the_results": {"notes": ["Every transition is moved up by 1.14 eV, which makes the least direct gap 6.27 eV, as in HSE06. That is also its band gap.", "The transition across r²SCAN+U's least direct gap, at L, is weak: its Kane energy 2|p|²/m is 0.04 eV, as a mean over polarisations (0.06 across c and 0.00 along c). No transition at that point up to 3.0 eV higher has a mean Kane energy of 1 eV.", "The polarisations' onsets lie close together: their spread, from where one reaches 1 per μm to where all do, is 0.05 eV.", "Up to 13 eV, the mean ε₂, smoothed by 0.1 eV, has 5 peaks, of which the lowest in energy and the most prominent are 0.92 at 6.7 eV, 0.75 at 7.7 eV, 1.1 at 9.7 eV and 1.2 at 10.9 eV.", "The remaining notes are on the crystal's structure and ground state.", "In rougher runs, whose k-points may differ, another magnetic order lies only 1.1 meV per Ni above the one that is given, and has a gap in r²SCAN+U that is about 0.3 eV narrower."]}, "run_times": {"this_property": ["HSE06 single point with band energies (15 atoms, 36 k-points, bands at 4 k-points, spin-polarised): 37 s on 16 vCPUs (AMD EPYC).", "r²SCAN+U single point with independent-particle optics (15 atoms, 243 k-points, 124 bands, k·p interpolation between the k-points, spin-polarised): 89 s on 16 vCPUs (Intel Xeon).", "r²SCAN+U single point with independent-particle optics (15 atoms, 243 k-points, 1 k-point for the optics, 39 empty bands, spin-polarised): 21 s on 16 vCPUs (AMD EPYC).", "Together these used 39 vCPU-minutes."]}}